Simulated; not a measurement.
{"formula": "TiRh4Zn2Sn", "space_group": "P4/mmm", "property": "relaxed structure and formation energy", "method": {"name": "r²SCAN", "program": "dft", "known_error": "On alloys and other crystals with few anions or none in our tests, it missed measured formation enthalpies by 0.05 eV per atom and volumes by 1.5% on average. Its competing phases and elements may have used one too. Put on one zero, their energies agreed within 0.13 meV per atom in nine of ten, but about one magnetic run in fifty ended in another state."}, "notes": ["A learned potential took the relaxation's first steps, and DFT finished it. No distortion of lower symmetry was looked for, except any that an order of spins or orbitals brings, so the crystal may be unstable against one.", "The values with spin–orbit coupling rest on a further run, with no atom moved. All the others leave it out.", "The hull is built from a list of measured and predicted phases of these elements, in the same method. Most of those were relaxed by a learned potential and then loosely by DFT, which in a few left the potential's cell as it was.", "In our tests the cohesive energies of 22 transition metals missed by 0.4 eV per atom on average, and a compound carries its elements' errors in proportion.", "The states at the Fermi level are averaged over about 0.1 eV.", "A label such as Zn1 counts that element's sites, in the structure's order.", "Our list of phases has no other structure of this formula, so none was compared.", "r²SCAN puts grey tin, the reference for Sn, about 0.1 eV per atom too far below white tin, the metal (against the real difference in Mehl et al., arXiv:2010.07168). So a metal's formation energy can be about 0.1 eV too high for each Sn atom, as our fit to measured intermetallics also finds, with a wide scatter. That changes its energy above the hull only where elemental Sn is a competing phase."], "values": {"formation_energy_eV_per_atom": -0.69, "energy_above_hull_meV_per_atom": 3, "cohesive_energy_eV_per_atom": 4.77, "band_gap_eV": 0.0, "states_at_fermi_level_per_eV_per_atom": 0.3, "unenhanced_sommerfeld_coefficient_mJ_per_K2_per_mol_of_atoms": 0.7, "density_g_per_cm3": 10.24, "volume_Å3_per_atom": 14.37, "magnetic_order": "none", "formation_energy_with_spin_orbit_eV_per_atom": -0.686, "band_gap_with_spin_orbit_eV": 0.0, "states_at_fermi_level_with_spin_orbit_per_eV_per_atom": 0.29, "dimensions_of_bonding": 3, "is_polar": false, "nearest_neighbours_Å": {"Rh–Zn": 2.64, "Ti–Rh": 2.64, "Rh–Sn": 2.67}, "neighbours": {"Ti": "8 Rh at 2.64 Å and 6 Zn (4 at 3.04 and 2 at 3.12 Å)", "Rh": "2 Ti at 2.64 Å, 4 Zn (2 at 2.64 and 2 at 2.67 Å), 2 Sn at 2.67 Å and 5 Rh (4 at 3.04 and 1 at 3.06 Å)", "Zn1": "8 Rh at 2.67 Å, 4 Sn at 3.04 Å and 2 Ti at 3.12 Å", "Zn2": "8 Rh at 2.64 Å, 4 Ti at 3.04 Å and 2 Sn at 3.12 Å", "Sn": "8 Rh at 2.67 Å and 6 Zn (4 at 3.04 and 2 at 3.12 Å)"}, "lowest_mixture_of_other_formulas": [{"formula": "TiRh2Zn", "space_group": "Fm-3m", "share_of_atoms": 0.5, "formation_energy_eV_per_atom": -0.856, "structure_is_from": "the Materials Project"}, {"formula": "Rh3Zn2Sn", "space_group": "P-3m1", "share_of_atoms": 0.375, "formation_energy_eV_per_atom": -0.543, "structure_is_by_analogy": true}, {"formula": "RhSn", "space_group": "Pnma", "share_of_atoms": 0.125, "formation_energy_eV_per_atom": -0.488, "structure_is_by_analogy": true}], "energy_above_that_mixture_meV_per_atom": 3}, "structure": {"cell": {"a": 4.294, "c": 6.235}, "sites": [["Ti", "1a", 0, 0, 0], ["Rh", "4i", 0, 0.5, 0.2451], ["Zn", "1b", 0, 0, 0.5], ["Zn", "1c", 0.5, 0.5, 0], ["Sn", "1d", 0.5, 0.5, 0.5]], "relaxed_in": "r²SCAN", "before_relaxation": {"source": "a calculated one from the Open Quantum Materials Database", "space_group": "P4/mmm", "cell": {"a": 4.332, "c": 6.3}, "sites": [["Ti", "1a", 0, 0, 0], ["Rh", "4i", 0, 0.5, 0.2445], ["Zn", "1b", 0, 0, 0.5], ["Zn", "1c", 0.5, 0.5, 0], ["Sn", "1d", 0.5, 0.5, 0.5]]}}, "notes_on_the_results": {"notes": ["The formation energy is relative to ω-Ti (lower in r²SCAN than its usual form), fcc Rh, hcp Zn and grey Sn.", "The RhSn in the mixture lies 27 meV per atom below a measured form, which is in space group P2_13 (COD 1538742).", "No lower state came from starting with parallel spins.", "Its electrons could fill whole bands, but these overlap the next by at least 0.82 eV."]}, "run_times": {"relaxation_and_ground_state": ["The learned potential PET-MAD, first guess at the structure, which DFT may not use (8 atoms): 11 s on 4 vCPUs (AMD EPYC).", "r²SCAN single point, 5 runs (8 atoms): from 7 s (72 k-points, spin-polarised) to 15 s (768 k-points) on 4 vCPUs (AMD EPYC), summing to 61 s.", "r²SCAN relaxation (8 atoms, 360 k-points, 6 steps): 23 s on 4 vCPUs (AMD EPYC).", "r²SCAN single point with band energies (8 atoms, 392 k-points, bands at 186 k-points): 20 s on 4 vCPUs (AMD EPYC).", "r²SCAN single point with density of states (8 atoms, 245 k-points, 1,960-point k-mesh for the density of states): 17 s on 4 vCPUs (AMD EPYC).", "r²SCAN+SOC single point with density of states (8 atoms, 245 k-points, 1,960-point k-mesh for the density of states): 19 s on 16 vCPUs (AMD EPYC).", "Together these used 14 vCPU-minutes."]}}